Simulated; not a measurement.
{"film": "amorphous In–Ga–Zn oxide (In:Ga:Zn = 5:1:6)", "defect": "two H in an oxygen vacancy", "method": "Plane-wave PAW DFT in VASP 6.6.1, with the potentials In_d, Ga_d_GW, Zn, O and H, at 450 eV, in a periodic amorphous cell of about 72 metal atoms, made self-consistent at the one k-point (¼, ¼, ¼). Each run begins with a rough one in PBEsol, which in a charged cell gives a BRMIX warning, as it starts from neutral atoms. Every run is a single point at a structure that r²SCAN relaxed in our DFT code, in a cell that a learned potential had quenched. A defect's structure is a minimum from a search about one site. It needn't be the lowest there, nor its charge the stable one. The cell has one defect for about 100 O, and a uniform background cancels any charge. Its O are matched to the perfect film's by the least movement, which also names any vacant site, and a distance from the defect is from the nearest of that site and its H. r²SCAN and LAK are meta-GGAs, and HSE06 is a screened hybrid. A shift is a core electron's binding energy, as XPS sees it, less its element's mean in the perfect cell. An initial-state shift has no hole, and is that of the depth of r²SCAN's 1s level, for the metals too. A shift with the hole comes from the cost in total energy of taking an electron from one atom's O 1s, In 3d, Ga 2p or Zn 2p shell and out of the cell, while the valence electrons relax, without spin, and the atoms and the other core electrons are held. That cost less the 1s level's depth is set against its mean over eight O, or two atoms of that metal, drawn at random from the perfect cell, and the difference is added to the initial-state shift. A defect's cell is aligned with the perfect one on the levels of the half of the atoms that lie furthest from the defect. The atoms described are any hydroxyl's O, the nearest metal to any H on metal and, where electrons are trapped, the nearby metal or pair of metals whose spheres gain most s electrons in r²SCAN. Beside an H, those must also match the metals that hold the electrons in our DFT code. If that leaves no O or no metal, the most changed one is added, which is that within 4 Å whose 1s level the defect moves most, up or down. In, Ga and Zn count as bonded to O within 2.65, 2.35 and 2.5 Å, and to H within 2.45, 2.2 and 2.25, and H to O within 1.3.", "film's_making": "The film is modelled by 7 cubic, periodic and stoichiometric cells of 162 atoms, with no surface and no hydrogen of their own. A learned potential cooled each from a melt, at 10 K/ps from 1,900 to 700 K, at no pressure. 1 more of this film's cells was dropped for beginning to crystallise. r²SCAN relaxed the cells to zero pressure, though a cube keeps a shear stress of about 1 GPa, and aged them: it put a vacancy (neutral, and +2) or a proton at each O, or a hydride beside each metal atom, relaxed, undid that and relaxed again, and kept any form that was over 0.04 eV lower with no O–O or metal–metal bond. A wider search can still find lower ones. A sputtered or ALD film isn't made so, and its structure may differ.", "known_errors": "An initial-state shift can have the wrong sign beside a defect: in our first 450 or so defects, r²SCAN's hole added 0.4 to 1.0 eV at a hydroxyl, and took 0.3 to 1.0 eV from a metal with trapped electrons, 0.2 ± 0.1 from a hydride's metal and 0.1 ± 0.2 from an O beside a vacancy. Beside a charged defect that was alone, with no free carriers, the shifts would be roughly 0.2 eV higher for each positive charge and lower for each negative one, which can be 100% of them, and that isn't added. The few drawn atoms leave the zero of the shifts with a hole unsure by about 0.04 eV, or 8% of a shift of 0.5 eV. In five defects' cells, a cutoff of 600 eV or four k-points moved r²SCAN's shifts by at most 0.01 eV, or 2% of their mean size. Between gases, such shifts were within about 5% of those of PySCF with all electrons, though each metal had only two or three gases. No larger cell was tried, and no second code has repeated a film.", "lab_check": "Against hydroxyls' measured O 1s shifts in eight crystalline hydroxides and oxyhydroxides, r²SCAN's were 14% (0.16 eV) off on average, mostly too small, which passes our bar of 25%. LAK's and HSE06's were 12% off. In amorphous InGaZnO₄, ZnGa₂O₄ and ZnAl₂O₄, seven separations of O 1s from a metal's line, less the same in that metal's own oxide, were 92% (0.23 eV) off in r²SCAN, which misses that bar, though the sources themselves scatter by 0.1 to 0.3 eV. The shifts of metal–metal bonds in GaSe and InSe had the right sign and were 33% too small, but are too few for a test. No shift at a vacancy or a hydride was checked.", "series": "XPS shifts: pairs of H in oxygen vacancies in amorphous In–Ga–Zn oxide (In:Ga:Zn = 5:1:6)", "cell": {"name": "cell 1, site 137", "atoms_with_no_defect": "In30 Ga6 Zn36 O90", "side_Å": 12.66, "film's_density_g/cm³": 6.14}, "charge": "+2", "hydrogen_is": "one H on metal and a hydroxyl", "metals_about_the_vacant_site_in_the_perfect_film": "InZn3", "atoms_within_4_Å_of_the_defect_or_described_below,_by_their_numbers_in_this_cell,_xyz_in_Å": "the vacant site: -0.41 -0.09 0.24; H 161: 0.00 0.00 0.00; H 162: 1.77 0.39 -2.91; O 145: 0.75 0.28 -3.08; O 108: 3.11 0.90 -2.72; Zn 70: 0.79 1.01 1.05; In 18: -0.85 0.68 -1.55; Zn 45: 0.80 1.21 -4.80; Zn 71: 1.20 -1.86 0.52; Zn 58: 0.81 -1.74 -2.80; In 0: 2.00 2.57 -2.02; Zn 67: -2.30 0.21 1.67; O 117: -2.63 0.67 -0.34; O 127: 1.51 -0.55 1.98; O 97: -0.82 0.90 2.68; O 96: -1.09 -1.40 -2.00; O 121: 2.07 -1.63 -1.18; In 22: 3.70 -0.20 -1.05; Zn 38: 3.95 1.17 -4.41; O 84: 2.53 0.57 -5.55; O 78: 2.51 1.49 -0.16; O 75: -0.06 2.63 -1.39; O 74: 0.95 3.07 -3.97; O 140: -0.23 -3.26 0.38; O 115: 0.68 -2.06 -4.82; O 131: 0.66 2.88 1.51; O 89: -3.19 -1.47 1.57; In 9: -3.74 -1.14 -0.61; Zn 39: 2.05 -1.35 -6.12; In 28: -2.02 -3.21 1.45; O 88: 5.10 -1.26 -2.38; O 87: -2.04 1.03 -3.33; O 150: 3.48 3.89 -2.78; Zn 60: -3.18 2.62 -0.25; In 19: -1.52 2.91 2.49; O 112: -3.38 1.88 2.01; Ga 35: 0.22 3.99 0.11", "about_this_form": ["The film doesn't go back once this defect is undone, so its changes include a lasting rearrangement."], "atoms": [{"line": "O 1s of atom 145", "is": "a hydroxyl's O", "neighbours_(and_how_many_O_each_metal_has)": "Zn at 1.96 Å (4 O), Zn at 2.03 Å (5 O), In at 2.25 Å (5 O); H at 1.040 Å", "from_the_defect_Å": 1.04, "in_the_perfect_film": "Zn at 1.93 Å (4 O), Zn at 1.97 Å (4 O), In at 2.19 Å (6 O), In at 2.25 Å (6 O)", "moved_from_there_Å": 0.37, "initial-state_shift_in_r²SCAN_eV": 0.35, "of_which_the_change_from_the_perfect_film_eV": 0.61, "shift_with_the_hole_eV": {"r²SCAN": 0.91, "LAK": 1.0, "HSE06": 0.88}}, {"line": "Zn 2p of atom 70", "is": "the nearest metal to an H on metal", "neighbours": "O at 1.93, 1.96, 2.16 and 2.30 Å; H at 1.65 Å; nearest metal Zn at 2.95 Å", "from_the_defect_Å": 1.65, "in_the_perfect_film": "O at 1.94, 1.94, 1.98, 2.12 and 2.33 Å; nearest metal Zn at 2.75 Å", "moved_from_there_Å": 0.15, "initial-state_shift_in_r²SCAN_eV": 0.39, "of_which_the_change_from_the_perfect_film_eV": 0.73, "shift_with_the_hole_eV": {"r²SCAN": 0.11, "LAK": 0.1, "HSE06": 0.1}}], "other_atoms_within_4_Å": {"columns": "the atom (and its neighbours), its distance from the defect in Å, its initial-state shift in r²SCAN, and the change in that from the perfect film, in eV", "rows": ["O 108 (In2Zn, was In2Zn2) 1.45 -0.35 -0.16", "In 18 (5 O and 1 H, was 6 O) 1.89 -0.02 0.39", "Zn 45 (4 O) 2.27 0.16 0.15", "Zn 71 (4 O) 2.28 0.33 0.34", "Zn 58 (5 O, was 4 O) 2.34 -0.11 -0.11", "In 0 (6 O) 2.37 0.00 -0.12", "Zn 67 (4 O, was 5 O) 2.38 0.23 0.54", "O 117 (In2Zn2) 2.42 0.28 0.64", "O 127 (InZn3) 2.55 0.15 0.21", "O 97 (InZn3) 2.67 -0.12 0.56", "O 96 (In3Zn) 2.68 0.03 0.03", "O 121 (InZn3) 2.68 0.16 -0.15", "In 22 (6 O, was 5 O) 2.75 0.18 -0.11", "Zn 38 (3 O) 2.76 0.41 -0.20", "O 84 (Zn4) 2.76 0.13 -0.09", "O 78 (In2Zn2) 2.92 -0.06 0.10", "O 75 (In2GaZn) 2.97 0.24 0.06", "O 74 (In2Zn2, was In3Zn) 2.99 0.01 0.46", "O 140 (In3Zn) 3.18 0.42 0.01", "O 115 (InZn3) 3.29 0.19 -0.23", "O 131 (InGaZn2) 3.32 0.21 0.02", "O 89 (In3Zn) 3.38 0.27 0.12", "In 9 (5 O) 3.59 0.10 0.11", "Zn 39 (4 O, was 5 O) 3.66 -0.16 -0.05", "In 28 (5 O) 3.72 0.31 -0.03", "O 88 (In2Zn2) 3.76 0.11 0.04", "O 87 (In2Ga) 3.89 0.11 0.16", "O 150 (In3Zn) 3.89 -0.15 0.16", "Zn 60 (5 O) 3.90 0.17 0.35", "In 19 (7 O) 3.91 0.15 0.13", "O 112 (In2Zn3, was In2Zn2) 3.98 -0.13 0.15", "Ga 35 (5 O) 4.00 0.11 0.07"]}, "initial-state_shifts_in_r²SCAN_of_the_cell's_88_O_other_than_a_hydroxyl's": {"mean_change_from_the_perfect_film_of_the_18_within_4_Å_eV": 0.11, "greatest_eV": {"here": 1.07, "at_the_same_sites_in_the_perfect_film": 1.07}, "number_over_+0.8_eV": {"here": 3, "at_the_same_sites_in_the_perfect_film": 1}}, "rough_addition_to_the_shifts_beside_the_defect_if_it_were_alone,_with_no_background_or_free_carriers,_as_a_point_charge_in_the_film's_calculated_static_permittivity_eV": 0.4, "mean_seconds_for_one_hole_on_16_vCPUs,_with_the_last_two_starting_from_r²SCAN's_orbitals": {"the start in PBEsol": 230, "r²SCAN": 394, "LAK": 507, "HSE06": 2780}, "run_times": ["r²SCAN ground state, with core levels and field gradients, in VASP, 2 runs (162 to 163 atoms): 586 to 756 s each on 16 vCPUs (AMD EPYC).", "single points with a core hole in r²SCAN, then LAK, then HSE06, in VASP, 2 runs (163 atoms): 3,700 to 4,129 s each on 16 vCPUs (AMD EPYC).", "LAK ground state, with core levels and field gradients, in VASP (163 atoms): 753 s on 16 vCPUs (AMD EPYC).", "HSE06 ground state, with core levels and field gradients, in VASP (163 atoms): 3,262 s on 16 vCPUs (AMD EPYC)."]}